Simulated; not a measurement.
{"formula": "Cd2GeI6", "space_group": "R-3m", "property": "band gap", "method": {"name": "HSE06, without phonons or spin–orbit coupling, but for the values that name the coupling", "program": "dft", "known_error": "In our tests on 31 oxides and halides of Zn, Cd, Ga, In, Ge, Sn or Sb, HSE06's gap was nearly always narrower than the measured one, by 0.55 eV on average."}, "notes": ["HSE06's band edges were sought on its k-mesh, at points where the ground state's bands lie at or near their edges, and where its own levels pointed to a narrower gap. So a place that symmetry doesn't fix is usually taken from those bands, and is only rough.", "The change that spin–orbit coupling makes to the gap is from HSE06 made self-consistent with it.", "Coordinates of k are in the reciprocal axes of the conventional cell."], "values": {"band_gap_eV": 2.67, "gap_type": "indirect", "valence_top_at": "near k = (0.09, 0.09, 1.39)", "conduction_bottom_at": "zone-boundary point k = (0, 0.5, 1)", "least_direct_gap_eV": 2.99, "least_direct_gap_at": "zone-boundary point k = (0, 0, 1.5)", "band_gap_with_spin_orbit_eV": 2.57, "least_direct_gap_with_spin_orbit_eV": 2.76}, "structure": {"cell": {"a": 4.238, "c": 62.205}, "sites": [["Cd", "6c", 0, 0, 0.4445], ["Ge", "3a", 0, 0, 0], ["I", "6c", 0, 0, 0.0834], ["I", "6c", 0, 0, 0.1945], ["I", "6c", 0, 0, 0.3053]], "relaxed_in": "r²SCAN+rVV10", "starting_structure": "a calculated one, made by putting other elements into a structure from the Materials Project or the Crystallography Open Database and relaxing it with the learned potential PET-OMat"}, "ground_state": {"method": "r²SCAN+rVV10", "program": "dft", "energy_above_hull_meV_per_atom": 0, "band_gap_eV": 2.18, "band_gap_with_spin_orbit_eV": 2.11, "magnetic_order": "none"}, "run_times": {"this_property": ["HSE06 single point with band energies, 2 runs (9 atoms): 20 s (16 k-points, bands at 2 k-points) and 21 s (49 k-points, bands at 5 k-points) on 16 vCPUs.", "HSE06+SOC single point with band energies (9 atoms, 16 k-points, bands at 2 k-points): 2.6 min on 32 vCPUs (Intel Xeon).", "Together these used 94 vCPU-minutes."]}}